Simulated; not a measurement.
{"formula": "Zr2Au", "space_group": "I4/mmm", "property": "barrier to an atom's migration", "of": {"atom": "Zr", "mechanism": "vacancy", "path": "the easiest"}, "method": {"name": "r²SCAN in a supercell, on paths from nudged elastic bands in the learned potential PET-MAD", "program": "The DFT code, with UPET 0.3.1 and ASE 3.30 for the paths", "known_error": "For vacancies in eight pure metals in our tests, plain r²SCAN missed measured barriers by 0.12 eV on average."}, "notes": ["The barrier is the least energy, above the lowest form of one isolated vacancy, at which the hops that were found join into an endless path. The energy to make the vacancy, its binding to other defects, and zero-point motion are left out.", "The supercell has 54 atoms and repeats every 9.9 Å, with the crystal's lattice held. The vacancy is neutral, since the crystal is a metal.", "The potential's own figures come from structures that the learned potential PET-MAD relaxed and DFT didn't. The potential was trained on r²SCAN.", "Only hops between Zr's own sites were tried, though in an alloy a path through another element's may be lower.", "The search follows a limited number of forms and hops, and can miss a lower path.", "Fixed settings of the search for hops, unless a run says otherwise: BFGS relaxes the defect's forms to 0.015 eV/Å or for 150 steps, whichever comes first. Each hop is first relaxed halfway along, in up to 5 of the roomiest ways past the atoms in between. Only hops that may bear on a barrier, and a few more, get a band, by one of those ways. Another way gets one only if its middle lies below that band's top, so a lower way can be missed. A band starts with 5 to 9 images between its ends, and has springs of 1 eV/Å² and the improved tangent. FIRE moves it to 0.3 eV/Å or for 25 steps, and then, with its top image climbing and looser limits for the others, to 0.04 eV/Å or for 80 steps. A band that passes a resting place is split there. A top image that hasn't settled is then moved on its own, by BFGS. A hop is given up if its ends relax to other places, if over 0.12 eV/Å is left on its top image, or if an atom jumps over 2.2 Å between images. In a larger cell BFGS relaxes each form and saddle to 0.01 eV/Å or for 110 steps, with a saddle kept from moving along its unstable mode, or along its band if none is found. It counts as lost there if its fastest atom's distance to one of its 4 nearest neighbours changes by over 0.3 Å. Any band still running 120 minutes into the search is stopped, and so is any relaxation at 180 minutes.", "Fixed settings of the denser bands in PET-MAD: up to 12 hops that still have no saddle, and may decide the easiest path or the barrier that was asked for, get such bands from two starts, and keep the lower. Those have 7 to 35 images between their ends, whatever number the run has set, and springs of 5 eV/Å². FIRE moves them whole for up to 250 steps, and only then do their top images climb, by BFGS. They are given up 220 minutes into the search, and in this potential the search's other two limits on time are 180 minutes longer than usual.", "Fixed settings of DFT's correction of a hop: it takes up to 10 quasi-Newton steps, which start from the potential's force constants and move no atom over 0.2 Å. They end once the next is predicted to change the energy by under 0.02 eV, or 0.06 after the last that is allowed, and that change is added. A saddle whose first forces reach 0.15 eV/Å (rms) is also tested by a step off it, if any step is left.", "The values leave out spin–orbit coupling."], "caution": "Some of these results are doubtful; see the notes after them.", "structure": {"cell": {"a": 3.297, "c": 11.667}, "sites": [["Zr", "4e", 0, 0, 0.3402], ["Au", "2a", 0, 0, 0]], "relaxed_in": "r²SCAN", "starting_structure": "a measured one from the Crystallography Open Database"}, "values": {"barrier_eV": 0.72, "path_crosses_the_crystal": "in the ab plane", "hops_calculated_in_DFT": [{"between": "two Zr sites", "length_Å": 3.3, "direction": "along a", "saddle_above_the_lowest_form_eV": 0.72}, {"between": "two Zr sites", "length_Å": 3.14, "saddle_above_the_lowest_form_eV": 0.9}], "neighbours_of_the_moving_atom": {"at_the_limiting_saddle": "2 Au at 2.81 Å and 2 Zr at 2.92 Å", "nearest_other_atom_there": "Zr at 3.60 Å", "nearest_Au_there_had_they_not_moved": "2.44 Å", "nearest_Au_when_it_is_on_its_lattice_site": "4 at 2.99 Å"}, "by_the_learned_potential_alone": {"barrier_without_size_correction_eV": 0.67, "energies_along_the_limiting_hop_without_size_correction_eV": [0.02, 0.08, 0.42, 0.67, 0.4, 0.07, 0.02], "limiting_hop_bows_by_Å": 0.2}}, "ground_state": {"method": "r²SCAN", "program": "dft", "energy_above_hull_meV_per_atom": 0, "magnetic_order": "none"}, "notes_on_the_results": {"notes": ["In PET-MAD the perfect supercell is slightly unstable: relaxed from small random shifts, its atoms end up to 0.20 Å from their sites, and its energy falls by 1.2 meV per atom, or 0.06 eV in all. The hops are those of the distorted supercell, with one of each kind standing for the rest.", "The barrier isn't corrected for the strain between the defect and its periodic copies, which is often worth 0.1 eV. The potential's correction, from a cell of 216 atoms (18.2 Å), wasn't applied, since its energies shift there against each other by up to 0.21 eV, which is more than strain would explain, so the cell's size may matter more than usual. With the larger cell's energies, the potential's own barrier would go from 0.67 to 0.57 eV. No elastic band was run there, and its forms and saddles were only relaxed again, so one of them may have turned into another.", "On the potential's vacancy and saddle, r²SCAN found forces of 0.17 eV/Å (rms). Relaxing them in r²SCAN moved atoms by up to 0.14 Å. That took 1 step for the vacancy and 1 step for the saddle.", "Of 5 candidate hops, the potential has a finished band for 3. With no correction for the cell's size, it has the limiting hop's top at 0.67 eV. The lowest hop that this calculation left to the potential is one of 3.73 Å along c, with its top at 1.29 eV. Those with no finished band include one of 4.66 Å along ⟨110⟩, whose roughly relaxed middle lies at 4.25 eV.", "Joining hops into one network in all three directions takes 0.96 eV, by a calculation that rests partly on structures which only the potential relaxed.", "In the supercell the potential has 0.67 eV for the saddle that limits its own easiest path, and on the same structures, with no atom moved, a second potential, PET-OMat, has 0.68 eV.", "The remaining notes are on the crystal's structure and ground state.", "Learned potentials relaxed some other structures of this formula and put them higher, and DFT didn't calculate them, so one may still be lower."]}, "run_times": {"this_property": ["The learned potential PET-MAD, relaxations and nudged elastic bands for a vacancy's hops, then single points of the smaller cell in PET-OMat (53 atoms, at least 3 paths, minima and saddles relaxed again with 215 atoms): 4.0 min on 16 vCPUs (AMD EPYC).", "The learned potential PET-MAD, finite-difference Hessian to precondition DFT's steps, 3 runs (53 atoms): 40 to 49 s each on 4 vCPUs (AMD EPYC), summing to 2.2 min.", "r²SCAN single point, 8 runs (53 atoms, 54 k-points): 76 s to 2.8 min each on 16 vCPUs (AMD EPYC), summing to 16 min.", "Together these used 5.5 vCPU-hours."]}}